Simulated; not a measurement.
{"formula": "Ag5AuZn6", "space_group": "Immm", "property": "electric field gradients and quadrupole couplings", "method": {"name": "r²SCAN", "program": "dft", "known_error": "In our tests on 74 crystals, 83 quadrupole couplings of various elements lay typically 10% from the measured ones, and within 25% four times in five, though small ones can be far off."}, "notes": ["Spin–orbit coupling is left out, which can move the gradients at and beside Au. In our tests it moved some heavy elements' by next to nothing, and Bi's in Bi₂Se₃ by over half."], "caution": "Some of these results are doubtful; see the notes after them.", "structure": {"cell": {"a": 4.366, "b": 6.515, "c": 13.092}, "sites": [["Ag", "2a", 0, 0, 0], ["Ag", "4i", 0, 0, 0.3275], ["Ag", "4j", 0.5, 0, 0.1648], ["Au", "2d", 0.5, 0, 0.5], ["Zn", "4h", 0, 0.2437, 0.5], ["Zn", "8l", 0, 0.2533, 0.165]], "relaxed_in": "r²SCAN", "starting_structure": "a calculated one from the Alexandria database"}, "values": {"sites": null}, "ground_state": {"method": "r²SCAN", "program": "dft", "energy_above_hull_meV_per_atom": 14, "magnetic_order": "none"}, "notes_on_the_results": {"notes": ["The gradients are for atoms at rest. Vzz is the tensor's principal value of largest size, in 10²¹ V/m², and η its asymmetry. C_Q is the size of eQVzz/h, for ¹⁹⁷Au, which has spin 3/2 and Q = +547 mb (Stone, IAEA, INDC(NDS)-0833, 2021). A site's number counts its element's sites in the structure's order. None is given as a value, since a gradient at Au didn't settle.", "The gradient at Au didn't settle, since its Vzz of about +2.16 changes by 0.73 on a coarser mesh of k-points.", "Vzz at other sites: Ag1 +1.97, Ag2 +0.91, Ag3 +1.16, Zn1 −1.01, Zn2 −0.99.", "At another element's site that isn't called unsure, a coarser mesh of k-points may change the gradient by up to a quarter, or by 0.04 × 10²¹ V/m² where it is small.", "The remaining notes are on the crystal's structure and ground state.", "The crystal's relaxation began in space group C2/m with 12 atoms in the primitive cell, and ended within 0.03 Å of the higher symmetry of space group Immm."]}, "run_times": {"this_property": ["r²SCAN single point with electric field gradients, 2 runs (12 atoms, 800 eV cutoff): 49 s (480 k-points) and 98 s (1,024 k-points) on 16 vCPUs (AMD EPYC)."]}}